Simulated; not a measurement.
{"material": "amorphous Al₇₆Zr₂₄ oxide", "nominal_atomic_percent": {"Al": 29.01, "O": 61.83, "Zr": 9.16}, "how_its_cells_were_made": "The learned potential PET-MAD-S 1.6 cooled 6 melts of about 99 atoms (starting temperature 3700 to 4200 K) at 81 to 93 K/ps, with its pressure corrected to DFT's, to 45% of their starting temperature, and then to 300 K in a few ps. VASP, in r²SCAN+rVV10 without spin, then relaxed each glass's atoms and volume at 0 K. Springs kept the hot anions from pairing. So fast a quench leaves more disorder than a real glass has, and the composition may really crystallise or unmix.", "cell": "Number 1 of 6. One cell's values scatter about the glass's.", "atoms_in_the_cell": {"Al": 28, "O": 60, "Zr": 9}, "structure": {"method": "A learned potential's quench, last relaxed in r²SCAN+rVV10 by our DFT code.", "cubic_cell_side_angstrom": 10.377, "positions_angstrom": {"Al": [[0.47, 8.88, 4.26], [4.2, 5.1, 4.78], [4.88, 8.18, 1.34], [0.59, 4.7, 7.52], [7.78, 4.06, 8.35], [8.03, 1.07, 1.13], [1.33, 7.44, 9.1], [9.02, 1.19, 4.17], [1.83, 8.43, 1.42], [10.32, 2.6, 0.54], [5.38, 5.07, 10.25], [8.46, 3.8, 2.83], [0.51, 0.25, 2.04], [9.55, 2.04, 7.87], [9.17, 7.06, 9.04], [8.92, 6.87, 4.06], [7.55, 7.0, 1.27], [4.24, 7.13, 8.87], [0.55, 2.91, 5.08], [3.44, 0.55, 0.95], [0.23, 10.35, 9.43], [5.55, 9.96, 6.49], [5.04, 3.99, 7.46], [6.26, 1.87, 8.95], [6.95, 4.9, 5.22], [6.02, 9.54, 9.66], [5.42, 4.78, 2.46], [1.37, 5.66, 4.49]], "O": [[3.08, 1.05, 6.45], [5.64, 8.09, 8.44], [6.71, 0.8, 0.02], [0.57, 4.24, 0.46], [1.83, 0.05, 8.49], [0.48, 9.03, 6.22], [4.83, 5.51, 8.39], [5.43, 0.56, 5.0], [0.67, 4.6, 5.7], [0.1, 1.89, 6.38], [4.35, 4.22, 1.09], [7.72, 7.57, 2.92], [4.28, 3.71, 3.52], [5.91, 0.19, 8.12], [2.89, 6.24, 5.1], [2.04, 3.86, 8.02], [9.36, 0.25, 8.18], [6.8, 8.75, 5.97], [6.39, 3.75, 9.5], [4.48, 9.66, 0.29], [3.67, 1.34, 2.55], [0.13, 0.35, 3.8], [2.76, 7.8, 8.22], [8.16, 6.11, 5.47], [8.31, 8.07, 7.87], [0.34, 6.99, 4.16], [9.52, 3.88, 7.98], [8.06, 0.54, 5.43], [9.39, 2.9, 4.05], [0.05, 8.56, 9.38], [4.23, 8.81, 6.15], [6.64, 8.37, 0.57], [6.87, 4.15, 3.6], [2.27, 9.06, 4.55], [6.75, 4.2, 6.84], [9.63, 0.42, 0.69], [4.53, 6.8, 0.17], [9.18, 5.39, 2.83], [1.85, 10.1, 0.85], [4.73, 6.15, 3.32], [5.56, 6.01, 5.63], [0.3, 6.26, 8.32], [0.97, 2.01, 1.83], [1.67, 4.95, 2.87], [0.37, 1.92, 9.33], [1.63, 7.01, 0.41], [7.87, 0.63, 2.84], [5.43, 8.81, 3.05], [4.66, 2.46, 8.26], [8.63, 2.8, 1.32], [9.0, 8.66, 4.59], [3.29, 8.12, 2.23], [6.56, 5.52, 1.23], [2.04, 2.61, 4.22], [4.23, 3.7, 5.93], [0.45, 8.77, 2.39], [9.08, 6.72, 0.44], [7.81, 5.86, 8.62], [3.07, 2.03, 0.07], [7.81, 2.24, 8.23]], "Zr": [[3.91, 1.92, 4.71], [0.33, 5.79, 1.49], [2.59, 2.04, 8.44], [2.73, 3.18, 2.06], [8.93, 9.5, 6.62], [7.11, 9.4, 3.95], [2.38, 9.52, 6.71], [6.75, 6.89, 7.19], [3.91, 7.92, 4.2]]}}, "density": {"method": "The volume that VASP's r²SCAN+rVV10 gave after the learned potential's quench.", "known_error": "It was 4% from the measured density (root mean square) in 45 oxide glasses and dense films.", "g_per_cm3": 3.77}, "thermal_conductivity": {"method": "Calculated by the harmonic theory of Allen and Feldman, in r²SCAN+rVV10 without spin, by our plane-wave PAW DFT code. That relaxed the cell's atoms again at its volume, to 0.003 eV/Å, and found its force constants by perturbation theory, at 500 eV and Γ. They were interpolated to 4×4×4 wavevectors, with the long-ranged forces of the Born charges. A mode's diffusivity sums its couplings to the others by the heat flux, and we gave that sum's delta function a Gaussian's standard deviation of 1.5 meV, which is four spacings of the lower half of the modes. The modes have Bose–Einstein statistics, and the structure is frozen at every temperature. Anharmonicity, the long free paths of sound waves, any electrons' heat and a film's interfaces are left out.", "known_error": "It usually reads low, and it failed its check on films. For about 55 bulk oxide glasses at room temperature, it gave a median 0.8 of the measured value, and 0.65 to 1.1 for eight in ten. About a quarter of those were measured as diffusivities, which we multiplied by our own heat capacities. For 19 oxide and nitride films the median was 0.8 too, but that range was 0.5 to 1.6, and it predicted the changes between one laboratory's films no better than assuming none. In–Zn and In–Ga–Zn oxides read 0.45 to 0.75, and no oxide of Hf or Zr could be checked. Other temperatures are nearly unchecked, and the cold values can be much lower still, as Si₃N₄'s was at 100 K.", "at_300_k_w_per_m_k": 1.17, "along_x_y_and_z_at_300_k_w_per_m_k": [1.1, 1.24, 1.16], "by_temperature_w_per_m_k": {"100 K": 0.467, "150 K": 0.718, "200 K": 0.913, "250 K": 1.06, "300 K": 1.17, "400 K": 1.31, "500 K": 1.39, "600 K": 1.44}}, "dielectric_response": {"method": "Perturbation theory in r²SCAN+rVV10 by our DFT code, on a shifted 2×2×2 mesh, with the ions' part from the harmonic modes at Γ. One soft mode can dominate that part in a cell.", "known_error": "These weren't themselves checked against measurements. In 356 oxide cells both constants were a median 2% above those of a method in VASP, whose static constant erred by about 25% against measured oxides. That one was 1.6 to 1.8 times too high for five of nine films with much La or Zr, and only 0.4 to 0.6 of the four highest measured constants, those of Nb₂O₅, SrTa₂O₆, LaLuO₃ and a bismuth borate.", "electronic_dielectric_constant": 3.26, "static_dielectric_constant": 11.9, "mean_born_charges_e": {"Al": 2.83, "O": -2.02, "Zr": 4.67}}, "run_times": ["r²SCAN+rVV10 relaxation, perturbation theory with a field and Allen–Feldman sums in our DFT code (97 atoms): 381 s on 16 vCPUs (AMD EPYC)."]}